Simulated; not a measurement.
{"formula": "Zr8C5N3", "space_group": "R-3m", "property": "surface energy and work function", "of": {"face": "(1 0 -1 1)", "terminations": ["half a plane of Zr, with C3N at 1.34 Å beneath it as cut", "half a plane of Zr, with C2N2 at 1.35 Å beneath it as cut"]}, "method": {"name": "r²SCAN on a slab", "program": "dft", "known_error": "In our r²SCAN tests, work functions were 0.2 eV too low on average and up to 0.7 (37 faces of 16 crystals), and five elements' mean surface energies within 21% of measurement; compounds' are untested."}, "notes": ["The surface stress is rough: in our test on one face of a metal, it went from 0.8 to 1.9 N/m with the mesh and the thickness.", "The cut leaves half of one plane on each side, and a face that ends in a whole plane can have very different values.", "The cut breaks 53.0 Zr–Zr (3.28 to 3.32 Å), 15.9 Zr–C (2.32 to 2.33 Å) and 15.9 Zr–N (2.34 Å) bonds per nm², for the two new faces together.", "The slab's two sides differ, so its energy and stress are their means, and any pair of numbers is in the order of the terminations.", "The slab is bare and stoichiometric. A learned potential (PET-OMat) chose its cut and starting positions, from which r²SCAN relaxed it, with its middle held. A reconstruction may have been missed, and no other thickness was tried."], "values": {"mean_surface_energy_J_per_m2": 3.39, "work_function_eV": [3.08, 3.3], "mean_tensile_surface_stress_averaged_over_directions_N_per_m": 0.0, "outer_atoms_move_out_from_slab_middle_A": [{"Zr": -0.25}, {"Zr": -0.26}]}, "structure": {"cell": {"a": 6.599, "c": 16.167}, "sites": [["Zr", "6c", 0, 0, 0.2489], ["Zr", "18h", 0.1663, 0.8337, 0.0837], ["C", "3a", 0, 0, 0], ["C", "3b", 0, 0, 0.5], ["C", "9d", 0.5, 0, 0.5], ["N", "9e", 0.5, 0, 0]], "relaxed_in": "r²SCAN", "starting_structure": "a guess, made by putting other elements into another crystal's structure, and relaxing or resizing it with learned potentials", "slab": {"atoms": 32, "thickness_A": 10.8, "surface_cell": {"a": 6.6, "b": 6.6, "gamma": 120.0}}}, "ground_state": {"method": "r²SCAN", "program": "dft", "energy_above_hull_meV_per_atom": 6, "magnetic_order": "none"}, "run_times": {"this_property": ["The learned potential PET-OMat, first guess at the structure, which DFT may not use (16 atoms): 9 s on 4 vCPUs (AMD EPYC).", "The learned potential PET-OMat, screening and relaxations of candidate slabs, 3 runs (at most 112 atoms): from 35 s (1 face) to 1.7 min (13 faces) on 16 vCPUs (AMD EPYC), summing to 3.0 min.", "r²SCAN relaxation in a fixed cell, 4 runs (36 k-points, cell with vacuum): from 36 s (32 atoms, 5 steps) to 51 s (48 atoms, 4 steps) on 16 vCPUs (AMD EPYC), summing to 2.8 min.", "r²SCAN single point, 7 runs: from 25 s (16 atoms, 1,053 k-points) to 59 s (48 atoms, 81 k-points, cell with vacuum) on 16 vCPUs (AMD EPYC), summing to 5.1 min.", "Together these used 2.9 vCPU-hours.", "These runs were for 4 cuts of its faces together."]}}